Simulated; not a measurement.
{"formula": "NiPd6Ga", "space_group": "Cmmm", "property": "relaxed structure and formation energy", "method": {"name": "r²SCAN", "program": "dft", "known_error": "On magnetic metals in our tests, it missed measured formation enthalpies by 0.08 eV per atom and volumes by 2% on average. Its competing phases and elements may have used any of our builds. Put on one zero, their energies agreed within 0.13 meV per atom in nine of ten, but about one magnetic run in fifty ended in another state."}, "notes": ["A learned potential took the relaxation's first steps, and DFT finished it. No distortion of lower symmetry was looked for, except any that an order of spins or orbitals brings, so the crystal may be unstable against one.", "The hull is built from a list of measured and predicted phases of these elements, in the same method. Most of those were relaxed by a learned potential and then loosely by DFT, which in a few left the potential's cell as it was.", "In our tests the cohesive energies of 22 transition metals missed by 0.4 eV per atom on average, and a compound carries its elements' errors in proportion.", "The states at the Fermi level are averaged over about 0.1 eV.", "A label such as Pd1 counts that element's sites, in the structure's order.", "Our list of phases has no other structure of this formula, so none was compared.", "r²SCAN can give a metal moments that are too large, or that the real one lacks, and can choose the wrong order."], "structure": {"cell": {"a": 7.383, "b": 7.796, "c": 4.024}, "sites": [["Ni", "2a", 0, 0, 0], ["Pd", "4e", 0.25, 0.25, 0], ["Pd", "4h", 0.2966, 0, 0.5], ["Pd", "4j", 0, 0.2044, 0.5], ["Ga", "2b", 0.5, 0, 0]], "relaxed_in": "r²SCAN", "before_relaxation": {"source": "a calculated one from the Alexandria database", "space_group": "Cmmm", "cell": {"a": 7.484, "b": 7.883, "c": 4.035}, "sites": [["Ni", "2a", 0, 0, 0], ["Pd", "4e", 0.25, 0.25, 0], ["Pd", "4h", 0.2903, 0, 0.5], ["Pd", "4j", 0, 0.2092, 0.5], ["Ga", "2b", 0.5, 0, 0]]}}, "values": {"formation_energy_eV_per_atom": -0.224, "energy_above_hull_meV_per_atom": 44, "cohesive_energy_eV_per_atom": 4.24, "band_gap_eV": 0.0, "states_at_fermi_level_per_eV_per_atom": 0.61, "unenhanced_sommerfeld_coefficient_mJ_per_K2_per_mol_of_atoms": 1.43, "density_g_per_cm3": 11.0, "volume_Å3_per_atom": 14.48, "magnetic_order": "antiferromagnetic", "kind_of_order_is_decided_in_this_method": true, "net_moment_μB_per_formula_unit": 0.0, "dimensions_of_bonding": 3, "is_polar": false, "nearest_neighbours_Å": {"Pd–Ga": 2.51, "Ni–Pd": 2.57}, "neighbours": {"Ni": "12 Pd (4 at 2.57, 4 at 2.68 and 4 at 2.97 Å) [cuboctahedron]", "Pd1": "2 Ga at 2.68 Å, 2 Ni at 2.68 Å and 8 Pd (4 at 2.75 and 4 at 2.82 Å) [cuboctahedron]", "Pd2": "2 Ga at 2.51 Å, 9 Pd at 2.71 to 3.00 Å and 2 Ni at 2.97 Å", "Pd3": "2 Ni at 2.57 Å, 8 Pd (2 at 2.71 and 6 at 2.75 Å) and 2 Ga at 3.06 Å", "Ga": "12 Pd (4 at 2.51, 4 at 2.68 and 4 at 3.06 Å) [distorted cuboctahedron]"}, "shortest_distances_of_other_pairs_Å": {"Ni–Ga": 3.69}, "lowest_mixture_of_other_formulas": [{"formula": "Pd5Ga", "space_group": "Pnma", "share_of_atoms": 0.75, "formation_energy_eV_per_atom": -0.351, "structure_is_by_analogy": true}, {"formula": "NiPd3", "space_group": "P4/mmm", "share_of_atoms": 0.167, "formation_energy_eV_per_atom": -0.023, "structure_is_by_analogy": true}, {"formula": "Ni", "share_of_atoms": 0.083}], "energy_above_that_mixture_meV_per_atom": 44}, "notes_on_the_results": {"notes": ["The formation energy is relative to ferromagnetic fcc Ni, fcc Pd (ferromagnetic in r²SCAN, unlike the real metal; the moments lower that metal by about 10 meV per Pd atom) and α-Ga."]}, "run_times": {"relaxation_and_ground_state": ["The learned potential PET-OMat, first guess at the structure, which DFT may not use (8 atoms): 7 s on 4 vCPUs (Intel Xeon).", "r²SCAN single point, 6 runs (8 atoms): from 16 s (300 k-points, light settings) to 34 s (384 k-points, spin-polarised, light settings) on 4 vCPUs (Intel Xeon), summing to 2.6 min.", "r²SCAN single point, 9 runs (spin-polarised): from 11 s (16 atoms, 160 k-points, light settings) to 85 s (16 atoms, 384 k-points) on 16 vCPUs, summing to 5.1 min.", "r²SCAN relaxation, 3 runs (spin-polarised): from 29 s (8 atoms, 768 k-points, 5 steps) to 74 s (16 atoms, 168 k-points, 5 steps) on 16 vCPUs (Intel Xeon), summing to 2.2 min.", "r²SCAN single point with band energies (16 atoms, 384 k-points, bands at 271 k-points, spin-polarised): 86 s on 16 vCPUs (AMD EPYC).", "Together these used 2.5 vCPU-hours."]}}